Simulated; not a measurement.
{"conductor": "Ir (fcc)", "space_group": "Fm-3m (225)", "shape": "a free-standing (110) film", "atoms_in_the_bare_cut's_repeat": "Ir10", "nominal_thickness_nm_at_r²SCAN's_lattice": 1.36, "series": ["The (110) films of Ir (fcc)"], "about": "The ballistic conductance counts the channels that are open along the current, with the atoms at rest. It's the most that this perfect periodic structure could pass, with ideal contacts, and isn't a resistivity: a real line conducts far less once it's longer than a mean free path, and roughness can scatter its surface's states most.", "method": "Plane-wave PAW DFT in VASP, in r²SCAN, PBEsol, RPBE and PBEsol+SOC, at 450 eV, with the datasets Ir, about 15 Å of vacuum and no dipole correction. The structure is r²SCAN's, and in PBEsol and RPBE it's scaled evenly to that method's own bulk volume, without being relaxed again. PBEsol+SOC adds spin–orbit coupling to PBEsol's converged potential, without further self-consistency. The self-consistent run, which gives the work function, has a Gaussian smearing of 0.06 eV, and k-points that span 60 Å or more. In its fixed potential we took the bands and their slopes at 1780 k-points in r²SCAN, on a mesh that is 3 times as fine near the Fermi level. Our own script then continued each level linearly across its cell of that mesh, found the chemical potential at 300 K, and averaged the number of open channels over the electrons' energies. The bulk's values are calculated likewise, along the same direction. The nominal thickness is that of a layer that holds the conductor's atoms at the bulk's mean volume for an atom. The excess energy is at 0 K, over as much of the bulk crystal as its atoms make. 1 fΩ m² is 10⁻¹⁵ Ω m², and one quantum is 77.5 µS.", "structure_found_by": "It's a flat cut through the crystal. It keeps r²SCAN's bulk lattice along its plane, in the shortest repeat. PBEsol relaxed all its atoms, both as cut and from a shaken start with no symmetry. The shaken one ended no lower, to within 5 meV, so r²SCAN then relaxed the other. Longer repeats and other packings weren't searched, so it needn't be the lowest form, and a real film might reconstruct or break up. r²SCAN's relaxation has 0.1 eV of smearing, and k-points that span 40 Å or more. With those it also tried a start with parallel moments and one with mixed signs. No moment of 0.1 μB stayed that lowers the cell by 3 meV, so the final runs start with no spin.", "tests": "Our sums gave free electrons' exact conductance within 1% in one, two and three dimensions, but they can miscount at a node or a small gap, usually upwards, unless the mesh there is very fine. Several metals' bulk conductances are within about 1% of those that a second code, our DFT code, gave by another method, and CoSi's and CuAl2's within 3%. A finer mesh moved most tested bulks' by at most about 1%. In seven films, of Cu, Ru, Mo, NiAl, MoP, CoSi and NbAs, a cutoff of 600 eV, 5 Å more vacuum, denser k-points or a finer mesh for the bands moved r²SCAN's conductance by at most 1.1%, its excess energy by 0.4% and its work function by 0.03 eV (0.7%). ", "lab_check": "The conductance hasn't been checked against measurements. The work functions missed our check, on 24 clean faces of ten elements, in films of 1.5 nm or more, against Derry, Kern and Worth's recommended values (as arXiv:1902.07811 quotes them). On average r²SCAN's were 0.28 eV (5.9%) off, PBEsol's 0.20 eV (4.2%) and RPBE's 0.41 eV (8.7%), mostly too low, where our mark was 5%. Their changes between faces were 38 to 43% off, against a mark of 35%, though about 89% had the right sign.", "results": {"r²SCAN": {"ballistic_conductance_along": {"[1-10]": {"in_quanta_of_2e2_over_h_per_nm_of_width": 26.5, "per_area_of_the_cross_section_per_fOhm_m2": 1.51, "the_bulk's_per_fOhm_m2": 2.01, "over_the_bulk's": 0.752, "quanta_with_the_chemical_potential_shifted_by_eV": {"-0.2": 25.3, "-0.1": 27.0, "+0.1": 26.9, "+0.2": 28.2}, "conductivity_over_the_bulk's_if_all_states_had_one_lifetime": 0.524}, "[001]": {"in_quanta_of_2e2_over_h_per_nm_of_width": 20.1, "per_area_of_the_cross_section_per_fOhm_m2": 1.14, "the_bulk's_per_fOhm_m2": 2.02, "over_the_bulk's": 0.566, "quanta_with_the_chemical_potential_shifted_by_eV": {"-0.2": 18.6, "-0.1": 19.8, "+0.1": 21.3, "+0.2": 22.3}, "conductivity_over_the_bulk's_if_all_states_had_one_lifetime": 0.277}}, "density_of_states_at_the_chemical_potential_per_eV_and_atom_of_the_conductor": 1.16, "the_bulk's_density_of_states": 0.876, "work_function_eV": 4.97, "excess_energy_eV_per_atom": 0.409, "excess_energy_per_nominal_surface_J_m2": 3.12}, "PBEsol": {"lengths_scaled_by": 0.9951, "ballistic_conductance_along": {"[1-10]": {"in_quanta_of_2e2_over_h_per_nm_of_width": 26.6, "per_area_of_the_cross_section_per_fOhm_m2": 1.52, "the_bulk's_per_fOhm_m2": 2.04, "over_the_bulk's": 0.745, "quanta_with_the_chemical_potential_shifted_by_eV": {"-0.2": 25.4, "-0.1": 27.0, "+0.1": 27.1, "+0.2": 28.3}, "conductivity_over_the_bulk's_if_all_states_had_one_lifetime": 0.519}, "[001]": {"in_quanta_of_2e2_over_h_per_nm_of_width": 20.6, "per_area_of_the_cross_section_per_fOhm_m2": 1.18, "the_bulk's_per_fOhm_m2": 2.06, "over_the_bulk's": 0.572, "quanta_with_the_chemical_potential_shifted_by_eV": {"-0.2": 19.2, "-0.1": 20.5, "+0.1": 21.8, "+0.2": 22.6}, "conductivity_over_the_bulk's_if_all_states_had_one_lifetime": 0.284}}, "density_of_states_at_the_chemical_potential_per_eV_and_atom_of_the_conductor": 1.15, "the_bulk's_density_of_states": 0.895, "work_function_eV": 5.07, "excess_energy_eV_per_atom": 0.433, "excess_energy_per_nominal_surface_J_m2": 3.34}, "RPBE": {"lengths_scaled_by": 1.0091, "ballistic_conductance_along": {"[1-10]": {"in_quanta_of_2e2_over_h_per_nm_of_width": 26.3, "per_area_of_the_cross_section_per_fOhm_m2": 1.48, "the_bulk's_per_fOhm_m2": 1.99, "over_the_bulk's": 0.744, "quanta_with_the_chemical_potential_shifted_by_eV": {"-0.2": 24.9, "-0.1": 26.7, "+0.1": 26.8, "+0.2": 28.3}, "conductivity_over_the_bulk's_if_all_states_had_one_lifetime": 0.521}, "[001]": {"in_quanta_of_2e2_over_h_per_nm_of_width": 20.2, "per_area_of_the_cross_section_per_fOhm_m2": 1.14, "the_bulk's_per_fOhm_m2": 2.01, "over_the_bulk's": 0.567, "quanta_with_the_chemical_potential_shifted_by_eV": {"-0.2": 18.5, "-0.1": 20.0, "+0.1": 21.5, "+0.2": 22.4}, "conductivity_over_the_bulk's_if_all_states_had_one_lifetime": 0.28}}, "density_of_states_at_the_chemical_potential_per_eV_and_atom_of_the_conductor": 1.24, "the_bulk's_density_of_states": 0.967, "work_function_eV": 4.82, "excess_energy_eV_per_atom": 0.349, "excess_energy_per_nominal_surface_J_m2": 2.61}, "PBEsol+SOC": {"lengths_scaled_by": 0.9951, "ballistic_conductance_along": {"[1-10]": {"in_quanta_of_2e2_over_h_per_nm_of_width": 24.6, "per_area_of_the_cross_section_per_fOhm_m2": 1.41, "the_bulk's_per_fOhm_m2": 1.94, "over_the_bulk's": 0.724, "quanta_with_the_chemical_potential_shifted_by_eV": {"-0.2": 22.5, "-0.1": 24.4, "+0.1": 24.2, "+0.2": 23.9}, "conductivity_over_the_bulk's_if_all_states_had_one_lifetime": 0.489}, "[001]": {"in_quanta_of_2e2_over_h_per_nm_of_width": 17.8, "per_area_of_the_cross_section_per_fOhm_m2": 1.02, "the_bulk's_per_fOhm_m2": 1.95, "over_the_bulk's": 0.521, "quanta_with_the_chemical_potential_shifted_by_eV": {"-0.2": 16.1, "-0.1": 17.2, "+0.1": 18.2, "+0.2": 18.0}, "conductivity_over_the_bulk's_if_all_states_had_one_lifetime": 0.232}}, "density_of_states_at_the_chemical_potential_per_eV_and_atom_of_the_conductor": 1.23, "the_bulk's_density_of_states": 0.91}}, "agreement_on_the_conductance_per_area": {"[1-10]": {"range_across_methods_as_percent_of_their_mean": 8, "it_is": "below the bulk's in every method"}, "[001]": {"range_across_methods_as_percent_of_their_mean": 15, "it_is": "below the bulk's in every method"}}, "inside_the_film": {"about": "In r²SCAN. The shares of the conductance along [1-10] weigh each state by its projections on the atoms' spheres, which favour d orbitals.", "layers": 10, "spacings_of_the_top_layers_in_the_bulk_and_here_A": [[1.362, 1.172], [1.362, 1.448], [1.362, 1.35]], "percent_of_the_conductance_by_layer_from_the_top": [["Ir", 13.9], ["Ir", 11.0], ["Ir", 7.6], ["Ir", 9.3], ["Ir", 8.2], ["Ir", 8.2], ["Ir", 9.3], ["Ir", 7.6], ["Ir", 11.0], ["Ir", 13.9]]}, "structure_in_r²SCAN": {"repeat_A": [[2.724, 0.0, 0.0], [0.0, 3.8524, 0.0]], "currents'_directions": {"[1-10]": [1.0, 0.0, 0.0], "[001]": [0.0, 1.0, 0.0]}, "atoms_A": [["Ir", 1.362, 1.926, 7.649], ["Ir", 0.0, 0.0, 8.821], ["Ir", 1.362, 1.926, 10.269], ["Ir", 0.0, 0.0, 11.619], ["Ir", 1.362, 1.926, 12.95], ["Ir", 0.0, 0.0, 14.35], ["Ir", 1.362, 1.926, 15.681], ["Ir", 0.0, 0.0, 17.031], ["Ir", 1.362, 1.926, 18.479], ["Ir", 0.0, 0.0, 19.651]]}, "run_times": ["r²SCAN relaxation of a bulk crystal, in VASP, 2 runs (1 atoms): 13 to 29 s each on 16 vCPUs (AMD EPYC).", "r²SCAN bands of a bulk crystal, in VASP (1 atoms): 200 s on 16 vCPUs (AMD EPYC).", "PBEsol relaxation of a bulk crystal, in VASP, 2 runs (1 atoms): 6 to 26 s each on 16 vCPUs (AMD EPYC).", "PBEsol bands of a bulk crystal, in VASP (1 atoms): 95 s on 16 vCPUs (AMD EPYC).", "RPBE relaxation of a bulk crystal, in VASP, 2 runs (1 atoms): 7 to 15 s each on 16 vCPUs (AMD EPYC).", "RPBE bands of a bulk crystal, in VASP (1 atoms): 379 s on 16 vCPUs (AMD EPYC).", "PBEsol bands with spin–orbit coupling of a bulk crystal, in VASP (1 atoms): 740 s on 16 vCPUs (AMD EPYC).", "PBEsol relaxation of a film, in VASP, 2 runs (10 atoms): 322 to 386 s each on 16 vCPUs (AMD EPYC).", "r²SCAN relaxation of a film, in VASP (10 atoms): 550 s on 16 vCPUs (AMD EPYC).", "r²SCAN single point of a film, in VASP, 2 runs (10 atoms): 1,045 to 1,240 s each on 16 vCPUs (Intel Xeon).", "r²SCAN bands of a film, in VASP (10 atoms): 5,764 s on 16 vCPUs (AMD EPYC).", "r²SCAN single point of a bulk crystal, in VASP (1 atoms): 80 s on 16 vCPUs (AMD EPYC).", "PBEsol bands of a film, in VASP (10 atoms): 1,913 s on 16 vCPUs (AMD EPYC).", "PBEsol single point of a bulk crystal, in VASP (1 atoms): 35 s on 16 vCPUs (Intel Xeon).", "RPBE bands of a film, in VASP (10 atoms): 4,740 s on 16 vCPUs (AMD EPYC).", "RPBE single point of a bulk crystal, in VASP (1 atoms): 23 s on 16 vCPUs (Intel Xeon).", "PBEsol bands with spin–orbit coupling of a film, in VASP (10 atoms): 15,649 s on 16 vCPUs (AMD EPYC)."]}